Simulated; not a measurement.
{"step": "CH2CCHC(CH2)OH* → CH2CCHC(CH2)O* + H*", "face": "PtSi(011)", "about": "Part of a network of reactions for the thermal atomic layer deposition of PtSi on itself. The slab was cut from the crystal at rev-vdW-DF2's lattice (a = 5.657, b = 3.626, c = 5.967 Å), and is 8.2 Å thick, with its lowest 50% of atoms held and Si outermost. In rev-vdW-DF2 it had the lowest surface energy of 37 endings of 9 low-index faces that aren't polar, each in its smallest cell, at chemical potentials midway between those of the film's equilibria with its two neighbouring solids. In rev-vdW-DF2's tests of this slab with Cl, CO and an adatom, a finer k-mesh than the energies' moved an energy of adsorption by up to 0.02 eV (1.4%), and more held layers by 0.11 eV (9.7%), where the percentages are of those energies' mean size.", "method": "Plane-wave PAW DFT in our DFT code. rev-vdW-DF2 made the structures and vibrations, from starts that learned potentials proposed, and r²SCAN+rVV10, optB88-vdW and RPBE are single points on those structures. optB88-vdW is close kin to rev-vdW-DF2, so their agreement shows little, and RPBE has no dispersion, so it binds large fragments too weakly. A star marks what is adsorbed. Each fragment is alone in its cell on a clean face, where a film that grows is crowded and rough. Energies are electronic, with no zero-point energy unless they say so. The slab is Pt48Si48, with its lowest 48 atoms held, in a cell of 1.58 nm² by 25 Å, with a dipole correction. Its k-mesh is 2×2 shifted for structures and 2×2 shifted for energies, which are extrapolated from a Gaussian smearing of 0.2 eV. Each energy had a search for lower electronic states. rev-vdW-DF2's also tested for a magnet, and the other methods have spin only where it found one. Wavenumbers are with the slab held still, so by the reduced mass the stretch of a bond to one of its atoms is too low, by up to about half where that atom is much the lighter. Reactants and products are each at their lowest found, and apart, from runs that aren't among those timed here. Free molecules and solids were relaxed in rev-vdW-DF2 too, in cells and meshes of their own, and each method has one cutoff for them and the slab. Atoms count as bonded within 1.22 times the sum of their covalent radii plus 0.1 Å, and hollows of different stacking aren't told apart.", "search": "The learned potential PET-MAD began 18 scans and 40 guesses with the bonds half made, and refined the lowest, which it also tried at 24 other places. Another learned potential climbed from 32 copies of the lowest tops. DFT tried 3 of the lowest paths, and a lower one may exist. Moves between sites and conformers are taken to be faster than the step. One calculator jumped between all these structures, which is the likely cause of any warning on its trajectory's energy.", "known_errors": ["Against 15 barriers of small molecules on Ru, Rh, Ir and NiAl, derived from measurements (three are those of functionals that match molecular beams, one of them RPBE), the mean absolute error was 0.41 eV (46% of the mean size) in rev-vdW-DF2, 0.50 (55%) in r²SCAN+rVV10, 0.35 (39%) in optB88-vdW and 0.16 (18%) in RPBE. On average rev-vdW-DF2 put the 7 from the gas 0.56 eV (77%) too low, the 5 splittings on the surface 0.29 eV (31%) too low and the 3 recombinations 0.28 eV (22%) too high. In rev-vdW-DF2, 29 differences between them of over 0.2 eV (0.87 on average) were 58% off, and 86% had the right sign. So rev-vdW-DF2 missed our pass mark (0.2 eV and 25%, with differences under 50% off and 85% right in sign). RPBE met it. Trends between faces are barely tested. No measured case had a halogen, a precursor or a large ligand, or was on Mo or a silicide.", "A random 162 steps were searched again on PET-MAD alone, about three times as hard and from another seed. In rev-vdW-DF2 its top was over 0.1 eV lower (about 14% of a typical barrier) in 24, and that much higher in 11. Only 10 of the lower ones were converged saddles that lead to the products, and those were at most 0.5 eV lower.", "As a test of the program alone, VASP made r²SCAN+rVV10 single points on the same structures for 1099 steps of smaller fragments without spin. Its barriers differed from our DFT code's by a mean 0.004 eV (0.6% of their mean size), and by at most 0.03."], "outcome": "The top is a saddle that was converged on DFT's forces, with a negative curvature along its mode. DFT relaxations from its two sides gave the structures before and after it. Those could stop at 0.05 eV/Å, so either may be a shelf and no true minimum.", "top_above_the_reactants_eV": {"rev-vdW-DF2": 0.47, "r²SCAN+rVV10": 0.45, "optB88-vdW": 0.57, "RPBE": 0.89, "range": "0.44 eV, 74% of their mean size (0.12 eV without RPBE)"}, "top_above_the_free_molecule_eV": {"rev-vdW-DF2": -2.54, "r²SCAN+rVV10": -3.01, "optB88-vdW": -2.46, "RPBE": -1.1, "range": "1.91 eV, 84% of their mean size (0.55 eV without RPBE)", "signs": "agree"}, "reaction_energy_eV": {"rev-vdW-DF2": -0.74, "r²SCAN+rVV10": -0.88, "optB88-vdW": -0.81, "RPBE": -0.75, "range": "0.14 eV, 18% of their mean size (0.14 eV without RPBE)", "signs": "agree"}, "rates": {"about": "By transition-state theory, at kT/h over the highest in free energy of the top and the two sides, with no tunnelling, diffusion or count of equivalent paths. Where two fragments meet, a constant is per site, and is to be multiplied by both coverages. The adsorbate's atoms vibrate harmonically on a rigid slab, with imaginary modes and those under 50 cm⁻¹ raised to that, which understates the entropy of what is loosely bound.", "°C": [200, 300, 400], "forward": {"rev-vdW-DF2_zero_point_change_to_the_top_eV": -0.16, "rev-vdW-DF2_prefactor_over_the_top_at_300_°C_per_s": "1.3e+11", "log10_rate_constant_per_s": {"rev-vdW-DF2": [7.8, 8.4, 8.8], "r²SCAN+rVV10": [8.0, 8.5, 8.9], "optB88-vdW": [6.7, 7.5, 8.0], "RPBE": [3.3, 4.6, 5.6], "range": [4.7, 3.9, 3.3], "range_without_RPBE": [1.3, 1.0, 0.9]}}, "backward": {"rev-vdW-DF2_zero_point_change_to_the_top_eV": -0.07, "rev-vdW-DF2_prefactor_over_the_top_at_300_°C_per_s": "7.7e+11", "log10_rate_constant_per_s": {"rev-vdW-DF2": [-0.2, 1.9, 3.4], "r²SCAN+rVV10": [-1.6, 0.8, 2.4], "optB88-vdW": [-2.1, 0.3, 2.1], "RPBE": [-4.9, -2.0, 0.1], "range": [4.7, 3.9, 3.3], "range_without_RPBE": [1.9, 1.6, 1.3]}}, "from_the_gas": {"about": "Of an ideal gas that is trapped at every collision, and then either leaves or takes this step, on 15 sites a nm².", "collisions_per_site_and_s_at_10_Pa": [8900.0, 8100.0, 7500.0], "log10_chance_per_collision": {"rev-vdW-DF2": [0.0, 0.0, 0.0], "r²SCAN+rVV10": [0.0, 0.0, 0.0], "optB88-vdW": [0.0, 0.0, 0.0], "RPBE": [0.0, 0.0, 0.0], "range": [0.0, 0.0, 0.0], "range_without_RPBE": [0.0, 0.0, 0.0]}}}, "in_rev-vdW-DF2": {"apart": {"CH2CCHC(CH2)OH*": "C to 1 Si (×2)", "CH2CCHC(CH2)O*": "C to 1 Si (×2); O to 1 Si", "H*": "H to 1 Si"}, "along_the_path": {"before": {"eV_against_the_top_on_the_structures_mesh": -0.38, "parting_O11–H12_Å": 1.0, "bonded": "C to 1 Si (×2); C to 1 Pt and 1 Si"}, "top": {"eV_against_the_top_on_the_structures_mesh": 0.0, "parting_O11–H12_Å": 1.54, "bonded": "C to 1 Si (×2); C to 1 Pt and 1 Si; H to 1 Pt"}, "after": {"eV_against_the_top_on_the_structures_mesh": -0.02, "parting_O11–H12_Å": 1.93, "bonded": "C to 1 Si (×2); C to 1 Pt and 1 Si; H to 1 Pt"}}, "at_the_top": {"bonds_to_the_slab_Å": {"C1–Si(s)": [1.93], "C4–Si(s)": [1.97], "C4–Pt(s)": [2.45], "C8–Si(s)": [1.96], "H12–Pt(s)": [1.68]}, "own_bonds_Å": {"C1–C4": 1.52, "C4–C5": 1.41, "C5–C7": 1.46, "C7–C8": 1.5, "C7–O11": 1.27}, "bader_charge_e": -1.7, "bader_charges_e": {"C1": -0.6, "C4": -0.61, "C5": -0.07, "C7": 0.83, "C8": -0.6, "O11": -1.08}, "work_function_eV": {"clean": 5.07, "with_it": 4.77}, "d_band_centre_of_the_bonded_atoms_when_clean_eV": -3.4, "largest_move_of_a_slab_atom_Å": 0.19, "wavenumbers_cm-1": "241i 133 163 210 235 307 367 390 435 485 537 585 636 661 731 747 769 836 851 937 996 1048 1059 1091 1129 1169 1272 1365 1378 1414 1565 2944 2969 3019 3043 3045", "structure_Å": "C1 0.00 0.00 1.65; H2 -0.69 -0.39 2.40; H3 1.04 -0.08 1.98; C4 -0.36 1.43 1.24; C5 -1.65 1.95 1.44; H6 -1.79 3.02 1.26; C7 -2.87 1.22 1.79; C8 -4.18 1.96 1.77; H9 -4.90 1.43 2.41; H10 -4.09 3.01 2.07; O11 -2.89 -0.03 1.95; H12 -2.74 -0.78 0.62; Si(s) -0.17 -0.88 -0.06; Pt(s) -1.06 1.24 -1.09; Si(s) 0.92 2.31 0.03; Si(s) -4.95 2.05 -0.03; Pt(s) -2.51 -1.20 -0.99"}}, "notes": ["No barrier was sought between the gas and its adsorbed state."], "run_times": ["a search for a fragment's poses with the learned potential PET-MAD (108 atoms): 653 s on 16 vCPUs (AMD EPYC).", "a search for a step's saddles with the learned potential PET-MAD (108 atoms): 462 s on 16 vCPUs (AMD EPYC).", "rev-vdW-DF2 search for a saddle and its ends in our DFT code, with the learned potential PET-MAD choosing the steps, 2 runs (108 atoms): 620 to 791 s each on 16 vCPUs (AMD EPYC, Intel Xeon).", "rev-vdW-DF2 relaxation of a slab in our DFT code (96 atoms): 43 s on 16 vCPUs (AMD EPYC).", "rev-vdW-DF2 single point on a slab in our DFT code, with a search for lower electronic states, 3 runs (96 to 108 atoms): 25 to 295 s each on 16 vCPUs (AMD EPYC).", "r²SCAN+rVV10 single point on a slab in our DFT code, with a search for lower electronic states, 2 runs (96 to 108 atoms): 137 to 353 s each on 16 vCPUs (AMD EPYC, Intel Xeon).", "optB88-vdW single point on a slab in our DFT code, with a search for lower electronic states, 2 runs (96 to 108 atoms): 42 to 79 s each on 16 vCPUs (AMD EPYC, Intel Xeon).", "RPBE single point on a slab in our DFT code, with a search for lower electronic states, 2 runs (96 to 108 atoms): 25 to 55 s each on 16 vCPUs (AMD EPYC, Intel Xeon).", "searches for saddles and their ends with a learned potential, and not DFT (108 atoms): 27 s on one shared H100.", "rev-vdW-DF2 force constants of an adsorbate by finite differences in our DFT code, 2 runs (108 atoms): 757 to 785 s each on 16 vCPUs (AMD EPYC)."]}